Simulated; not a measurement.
{"formula": "La2CrO6", "space_group": "C2/c", "property": "band gap", "method": {"name": "HSE06, without phonons or spin–orbit coupling, but for the values that name the coupling", "program": "dft", "known_error": "We have no test on chromates, and in our tests on 35 oxides of other early transition metals with wide gaps, HSE06 lay 1.0 eV above the measured edge of absorption on average."}, "notes": ["The chromate ion also absorbs light below this gap, by an excitation within the ion, so the gap is no edge of absorption.", "HSE06's band edges were sought on its k-mesh, at points where the ground state's bands lie at or near their edges, and where its own levels pointed to a narrower gap. So a place that symmetry doesn't fix is usually taken from those bands, and is only rough.", "Coordinates of k are in the reciprocal axes of the conventional cell."], "values": {"band_gap_eV": 3.3, "gap_type": "indirect, but nearly direct", "valence_top_at": "near k = (0.53, 0.23, −0.35)", "conduction_bottom_at": "zone-boundary point k = (1, 0, 0)", "least_direct_gap_eV": 3.31, "least_direct_gap_at": "zone-boundary point k = (1, 0, 0)", "band_gap_with_spin_orbit_eV": 3.3}, "measured": ["Measured: band gap 2.39 eV (powder, diffuse reflectance absorption edge)."], "structure": {"cell": {"a": 14.443, "b": 4.403, "c": 8.448, "beta": 107.28}, "sites": [["La", "8f", 0.1697, 0.0076, 0.0847], ["Cr", "4e", 0, 0.4579, 0.25], ["O", "8f", 0.0013, 0.2366, 0.4074], ["O", "8f", 0.0977, 0.3332, 0.7975], ["O", "8f", 0.2437, 0.4791, 0.622]], "relaxed_in": "r²SCAN", "starting_structure": "a measured one from the Crystallography Open Database"}, "ground_state": {"method": "r²SCAN", "program": "dft", "energy_above_hull_meV_per_atom": 0, "band_gap_eV": 2.26, "magnetic_order": "none"}, "notes_on_the_results": {"notes": ["Spin–orbit coupling doesn't change the gap in r²SCAN on this structure, and so is taken not to change HSE06's."]}, "run_times": {"this_property": ["HSE06 single point with band energies (18 atoms, 36 k-points, bands at 4 k-points): 2.4 min on 16 vCPUs (AMD EPYC).", "r²SCAN+SOC single point with band energies (18 atoms, 36 k-points, with a search for the band edges): 10 min on 16 vCPUs (AMD EPYC).", "Together these used 3.4 vCPU-hours.", "Of these, the runs added for a study of the band edges with spin–orbit coupling used 2.7 vCPU-hours."]}}